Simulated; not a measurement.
{"formula": "MnGeF6", "space_group": "Fm-3m", "property": "infrared spectrum", "method": {"name": "r²SCAN+U (U = 1.7 eV on Mn), from the harmonic vibrations at Γ and the Born charges, with those charges from Berry phases, and with the electronic permittivity in HSE06", "program": "dft", "known_error": "In our tests of r²SCAN on 200 measured infrared and Raman lines of 41 crystals, half of the frequencies were within 1.6% and nine in ten within 7%, soft ones worst, but no intensity was compared with a measurement; none of those tests was on a magnet."}, "notes": ["In our tests HSE06's electronic permittivity was 5% below the measured one in MnO, and 7 to 25% below PBEsol+U's in four oxides.", "By symmetry, the optical modes are A1g + Eg + T2g, seen in Raman spectra alone; 3T1u, seen in infrared spectra alone; and T1g + T2u, seen in neither.", "Only a few kinds of bond are examined in naming a mode's motion, so it may also stretch others.", "The magnetic order has less symmetry than the atoms, and the modes are averaged over its domains, so any splitting that it causes is left out.", "The lines are at their harmonic, transverse frequencies, and a negative one is imaginary. Stability away from Γ wasn't calculated. Intensities are areas, averaged over directions and for a mole of the formula as it's written. A relative one has the largest as 100, and is null where symmetry forbids the line. Only the main shares of the kinetic energy are given.", "The remaining notes are on the crystal's structure and ground state.", "In our tests on five chlorides and bromides, the gap in r²SCAN with a U was up to 1.5 eV too narrow. We have tested no fluoride, whose gap may be several eV too narrow.", "r²SCAN+U can choose the wrong magnetic order, or give one to a crystal that really has none."], "caution": "Some of these results are doubtful; see the notes after them.", "structure": {"cell": {"a": 7.803}, "sites": [["Mn", "4a", 0, 0, 0], ["Ge", "4b", 0.5, 0.5, 0.5], ["F", "24e", 0.2696, 0, 0]], "relaxed_in": "r²SCAN+U (U = 1.7 eV on Mn)", "starting_structure": "a calculated one, made by putting other elements into a structure from the Materials Project or the Crystallography Open Database and relaxing it with the learned potential PET-OMat"}, "values": {"infrared_active_lines": 3, "strongest_line_cm-1": null, "as_calculated_for_the_unstable_structure": {"strongest_line_cm-1": 605, "its_intensity_km_per_mol": 1416, "total_intensity_km_per_mol": 2201, "highest_polar_longitudinal_frequency_cm-1": 694, "lines": [{"frequency_cm-1": -56, "symmetry": "T1g", "relative_intensity": null, "raman_active": false, "kinetic_energy": "F 100%", "motion": "turns GeF₆ groups"}, {"frequency_cm-1": 186, "symmetry": "T2u", "relative_intensity": null, "raman_active": false, "kinetic_energy": "F 100%", "motion": "bends GeF₆ groups"}, {"frequency_cm-1": 197, "symmetry": "T1u", "relative_intensity": 49, "raman_active": false, "kinetic_energy": "Mn 59%, F 41%"}, {"frequency_cm-1": 301, "symmetry": "T2g", "relative_intensity": null, "raman_active": true, "kinetic_energy": "F 100%", "motion": "bends GeF₆ groups"}, {"frequency_cm-1": 342, "symmetry": "T1u", "relative_intensity": 6, "raman_active": false, "kinetic_energy": "Ge 50%, F 32%, Mn 18%", "motion": "bends GeF₆ groups"}, {"frequency_cm-1": 475, "symmetry": "Eg", "relative_intensity": null, "raman_active": true, "kinetic_energy": "F 100%", "motion": "stretches Ge–F antisymmetrically"}, {"frequency_cm-1": 605, "symmetry": "T1u", "relative_intensity": 100, "raman_active": false, "kinetic_energy": "F 80%, Ge 20%", "motion": "stretches Ge–F antisymmetrically"}, {"frequency_cm-1": 670, "symmetry": "A1g", "relative_intensity": null, "raman_active": true, "kinetic_energy": "F 100%", "motion": "stretches Ge–F symmetrically"}]}}, "ground_state": {"method": "r²SCAN+U", "program": "dft", "energy_above_hull_meV_per_atom": 17, "magnetic_order": "antiferromagnetic"}, "notes_on_the_results": {"notes": ["No line or strength counts as a value, since the structure is unstable.", "The Born charges, as means over directions and each element's atoms, are 2.48 for Mn, 3.79 for Ge and −1.04 for F. A line's dipole needn't follow from the mean Born charges, since their principal values run from −1.83 to −0.65 for F. A flat surface's strongest phonon polariton, at which the permittivity is −1, lies at 663 cm⁻¹.", "An imaginary frequency means that in r²SCAN+U the crystal would distort along that vibration. Moving the atoms along the vibration at 56i cm⁻¹ would lower the space group to I4/m, R-3 or C2/m, or further, depending on how its components are combined.", "The remaining notes are on the crystal's structure and ground state.", "The crystal lies 17 meV per atom above another structure of this formula, one built by analogy with a form of MnSnF₆, in space group R-3."]}, "run_times": {"this_property": ["r²SCAN+U finite-difference Γ-point phonons with their ground state (16 atoms, 36 k-points, spin-polarised): 61 s on 16 vCPUs (AMD EPYC).", "r²SCAN+U single point with Berry-phase polarisation, 10 runs (16 atoms, 48 k-points, spin-polarised): 11 to 22 s each on 4 vCPUs (Intel Xeon), summing to 3.0 min.", "r²SCAN+U single point with Berry-phase polarisation (16 atoms, 48 k-points, spin-polarised): 12 s on 16 vCPUs (AMD EPYC).", "HSE06 single point (16 atoms, 18 k-points, spin-polarised): 13 s on 16 vCPUs (AMD EPYC).", "HSE06 DFPT permittivity and Born charges with their ground state (16 atoms, 18 k-points, further k-points of its own for the field's response, spin-polarised): 62 s on 32 vCPUs (AMD EPYC).", "Together these used 68 vCPU-minutes."]}}